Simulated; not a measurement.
{"formula": "ZnBr2", "space_group": "I4_1/acd", "property": "doping limits", "method": {"name": "r²SCAN+rVV10 supercells of the charged native defects, at one k-point, corrected for their size, and set against HSE06's band edges", "program": "VASP 6.6.1, with our DFT code for the band edges and the permittivity, and pydefect 0.10.1 for the correction", "known_error": "Where two crystals' limits differed by 0.75 eV or more, the one with the lower value had reached the higher measured carrier density in 26 of 26 p-type pairs, mostly against three oxides, and 36 of 47 n-type ones, and in wide gaps the limits can be too hopeful by 0.7 eV or more."}, "notes": ["The limits are from vacancies of Zn and Br; interstitial Zn and Br; the antisites Br on Zn and Zn on Br. Net charges are in brackets, with any spin. With its electrons paired, each is taken at its usual charges, or, if it has none, at growing charges of both signs, up to one that is too great for it, and beyond 4 only as far as its ions' full charges lead. Unpaired electrons are tried where one of those states has a level for them. A listed state needn't be the defect's stable one anywhere in the gap, and at a high charge may include carriers that the host traps beside it. The supercell has 48 atoms, and its images lie 11.2 Å apart. There, at one mean-value k-point, away from Γ, VASP relaxed 60 defect structures with PBEsol, and then, with r²SCAN+rVV10, each defect's best at each charge that it held. A relaxation stops, often at its first step in the second functional, once it is predicted to gain under 4 meV more in the first or 8 meV in the second, and that gain is counted. One that runs out of steps may have up to 50 meV left. The size correction (after Kumagai and Oba) uses a static permittivity of 4.9 to 5.4 by axis.", "A limit is the Fermi level at which the first of these native defects costs nothing, and says nothing of whether a dopant dissolves or is shallow. The growth may be as rich in Br as the element is at 0 K, and isn't limited by the hot gas.", "The remaining notes are on the crystal's structure and ground state.", "The gap of a halide in r²SCAN+rVV10 is typically 25 to 35% too narrow, by our tests."], "caution": "Some of these results are doubtful; see the notes after them.", "structure": {"origin_choice": 2, "cell": {"a": 11.204, "c": 21.837}, "sites": [["Zn", "32g", 0.1159, 0.1244, 0.3128], ["Br", "16d", 0, 0.25, 0.0042], ["Br", "16e", 0.2429, 0, 0.25], ["Br", "32g", 0.0082, -0.0015, 0.8755]], "relaxed_in": "r²SCAN+rVV10", "starting_structure": "a measured one from the Crystallography Open Database"}, "values": {"host_band_gap_eV": 4.51, "p_type_limit_above_valence_band_eV": null, "n_type_limit_below_conduction_band_eV": 0.38, "growth_for_these_limits": "the best for each doping", "are_only_lower_bounds": true}, "ground_state": {"method": "r²SCAN+rVV10", "program": "our DFT code", "energy_above_hull_meV_per_atom": 0, "magnetic_order": "none"}, "notes_on_the_results": {"notes": ["Aligned by the mean electrostatic potential, HSE06's valence-band top lies 0.48 eV below r²SCAN+rVV10's, and its conduction-band bottom 0.30 eV above r²SCAN+rVV10's, whose gap is 3.73 eV with the supercell's settings. The chemical potentials are bounded by the crystal's competing phases, calculated in our DFT code with r²SCAN+rVV10 at 0 K. Any lower form of its own formula is ignored.", "p-type limit: not settled, since the atoms didn't settle around one form of Zn on Br (3+), which might pin first. The structures that did settle put it at −0.08 eV or more, counted from the valence-band top into the gap. Only with the Fermi level at that value would interstitial Br (+) and interstitial Zn (2+) cost nothing. This is with chemical potentials, counted from the elements at 0 K, of −2.96 eV for Zn and −0.04 eV for Br.", "In that growth, with the Fermi level at the valence-band top, the formation energies, in the order in which the donors would pin it, are 0.08 eV for interstitial Br (+), 0.15 eV for interstitial Zn (2+), 0.30 eV for the Br vacancy (+), 1.21 eV for Zn on Br (3+), 1.09 eV for Br on Zn (2+, spin 1/2), 1.99 eV for Br on Zn (3+), 0.86 eV for Br on Zn (+, spin 1), 3.35 eV for Zn on Br (2+, spin 1/2), 2.53 eV for interstitial Zn (+, spin 1/2) and 3.69 eV for Zn on Br (+). Where a defect costs more at a greater charge, by these energies it never takes that charge with the Fermi level in the gap. Interstitial Br (+) has 2 Br at 2.53 Å.", "n-type limit: 0.38 eV, counted from the conduction-band bottom into the gap. With the Fermi level there, the Zn vacancy (2−) costs nothing. This is in the growth that favours n-type doping most, with chemical potentials, counted from the elements at 0 K, of 0.00 eV for Zn and −1.52 eV for Br, in equilibrium with elemental Zn.", "In that growth, with the Fermi level at the conduction-band bottom, the formation energies, in the order in which the acceptors would pin it, are −0.75 eV for the Zn vacancy (2−), −0.32 eV for the Br vacancy (−), 1.12 eV for Br on Zn (3−), 1.38 eV for Zn on Br (3−), 0.98 eV for Zn on Br (2−, spin 1/2), 0.99 eV for interstitial Br (−), 1.02 eV for Zn on Br (−), 2.10 eV for Br on Zn (2−, spin 1/2), 1.63 eV for the Zn vacancy (−, spin 1/2) and 2.86 eV for Br on Zn (−). Where a defect costs more at a greater charge, by these energies it never takes that charge with the Fermi level in the gap. Around the Zn vacancy (2−), its 4 nearest Br (at first 2.41 Å away) move about 0.05 Å outwards.", "HSE06 often falls short in a gap this wide. DD-RSH-CAM, a hybrid whose exact exchange follows the crystal's screening in r²SCAN, puts the band edges 6.2 eV apart, by our DFT code and without spin–orbit coupling. With its edges in place of HSE06's, the same defects would give an n-type limit of 1.07 eV. In our tests on four oxides and nitrides, published n-type limits lay within about 0.2 eV of DD-RSH-CAM's, and three p-type ones between the two hybrids'.", "Interstitial Br (2+) is left out, since it doesn't hold that charge here, and takes electrons from the valence band or from distant atoms. Whether a defect holds a charge was tested only in PBEsol or r²SCAN, so a state that is left out might be held with the Fermi level between r²SCAN's band edge and HSE06's.", "A separate study of the Zn vacancy found a state at a charge of −2 that isn't counted here. In the same growth it would put the n-type limit at 0.56 eV, so the one that is given may be too hopeful.", "Another form of this crystal is 1 meV per atom lower, so this one may be unstable to a distortion that this supercell can't hold."]}, "run_times": {"this_property": ["Our DFT code, r²SCAN single point (48 atoms, 2×2×2 k-mesh): 24 s on 4 vCPUs (AMD EPYC).", "Our DFT code, r²SCAN single point (48 atoms, 32 k-points): 14 s on 16 vCPUs (AMD EPYC).", "Our DFT code, r²SCAN single point with band energies, 3 runs (48 atoms): from 7 s (2×2×2 k-mesh, bands at 3 k-points) to 24 s (2×2×2 k-mesh, bands at 20 k-points) on 16 vCPUs (AMD EPYC), summing to 40 s.", "Our DFT code, HSE06 single point (48 atoms, 9 k-points): 2.9 min on 32 vCPUs (Intel Xeon).", "Our DFT code, r²SCAN DFPT Γ-point phonons, permittivity and Born charges with their ground state (48 atoms, 2×2×2 k-mesh, further k-points of its own for the field's response): 82 s on 16 vCPUs (AMD EPYC).", "pydefect, finite-size charge corrections, 81 runs: 1 to 3 s each on 4 vCPUs, summing to 2.7 min.", "Our DFT code, r²SCAN DFPT permittivity and Born charges with their ground state (48 atoms, 2×2×2 k-mesh, further k-points of its own for the field's response): 49 s on 16 vCPUs (AMD EPYC).", "Our DFT code, RPA@r²SCAN dielectric matrix at one q-point with its ground state (48 atoms, 1 k-point, 5,718 empty bands, 100 eV screening cutoff): 32 min on 16 vCPUs (Intel Xeon).", "Our DFT code, DD-RSH-CAM single point (48 atoms, 9 k-points): 6.7 min on 32 vCPUs (Intel Xeon).", "Its runs, timed or not, include those on the perfect crystal, and any on an element, but not those behind its hull of competing phases."]}}